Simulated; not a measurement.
{"series": "Responses to fields and strains: Hf0.5Zr0.5O2 with 2n Y on cation sites, n Ge on cation sites and n anion vacancies, in a cell of 32 formula units, stress-free", "what_changes": "the number n", "about": "These values are gathered from the members' own records, and the series may have further members that aren't given here. A pair of members is compared in the methods that have both. The methods disagree on it if two put it in opposite orders, each by more than any stated margin, and it's otherwise too close to tell if one is within that margin. Signs are counted likewise. A percentage is null where the mean size is within the margin. Agreement between methods doesn't show that they're right.", "quantities": [{"quantity": "the polar phase's mean static permittivity", "methods_and_checks": ["DFT, for one domain at 0 K, from structures that the learned potential PET-MAD proposed. Each functional has its own relaxations. Against measurements, the static permittivity of stress-free cells in r²SCAN+rVV10 had errors of −31 to +145% (8 values) in HfO2 and its alloys and −11 to +27% (6 values) in ZrO2 and its alloys."], "members": [{"member": "n = 0 (Hf16Zr16O64)", "r²SCAN+rVV10": 22.9, "r²SCAN": 23.6, "PBEsol": 24.2, "LDA": 22.7, "HSE06": 22.7}, {"member": "n = 1 (Zr15Hf14Y2GeO63)", "r²SCAN+rVV10": 24.0, "r²SCAN": 24.5, "PBEsol": 25.8, "LDA": 24.5, "HSE06": 23.6}, {"member": "n = 2 (Hf13Zr13Y4Ge2O62)", "r²SCAN+rVV10": 24.5, "r²SCAN": 25.0, "PBEsol": 26.1, "LDA": 27.8, "HSE06": 24.3}], "agreement": {"margin": 0.2, "all methods": {"on_each_member's_sign": {"agree": 3, "disagree": 0}, "on_each_pair's_order": {"agree": 3, "disagree": 0}}, "r²SCAN against r²SCAN+rVV10": {"on_each_member's_sign": {"agree": 3, "disagree": 0}, "on_each_pair's_order": {"agree": 3, "disagree": 0}, "mean_difference": 0.567, "mean_absolute_difference_as_percent_of_the_mean_size": 2.4, "mean_absolute_difference_in_changes_between_members_as_percent_of_their_mean_size": 12.5}, "PBEsol against r²SCAN+rVV10": {"on_each_member's_sign": {"agree": 3, "disagree": 0}, "on_each_pair's_order": {"agree": 3, "disagree": 0}, "mean_difference": 1.57, "mean_absolute_difference_as_percent_of_the_mean_size": 6.6, "mean_absolute_difference_in_changes_between_members_as_percent_of_their_mean_size": 31.2}, "LDA against r²SCAN+rVV10": {"on_each_member's_sign": {"agree": 3, "disagree": 0}, "on_each_pair's_order": {"agree": 3, "disagree": 0}, "mean_difference": 1.2, "mean_absolute_difference_as_percent_of_the_mean_size": 5.6, "mean_absolute_difference_in_changes_between_members_as_percent_of_their_mean_size": 218.7}, "HSE06 against r²SCAN+rVV10": {"on_each_member's_sign": {"agree": 3, "disagree": 0}, "on_each_pair's_order": {"agree": 3, "disagree": 0}, "mean_difference": -0.267, "mean_absolute_difference_as_percent_of_the_mean_size": 1.1, "mean_absolute_difference_in_changes_between_members_as_percent_of_their_mean_size": 12.5}}}, {"quantity": "the polar phase's e33, in C/m²", "methods_and_checks": ["DFT, for one domain at 0 K, from structures that the learned potential PET-MAD proposed. Each functional has its own relaxations. Signs are for an axis along the polarisation, as counted from the fluorite structure. This quantity wasn't checked against measurements in HfO2 or ZrO2."], "members": [{"member": "n = 0 (Hf16Zr16O64)", "r²SCAN+rVV10": -1.52, "r²SCAN": -1.37, "PBEsol": -1.44, "LDA": -1.61, "HSE06": -1.35}, {"member": "n = 1 (Zr15Hf14Y2GeO63)", "r²SCAN+rVV10": -1.18, "r²SCAN": -0.91, "PBEsol": -1.25, "LDA": -1.32, "HSE06": -0.81}, {"member": "n = 2 (Hf13Zr13Y4Ge2O62)", "r²SCAN": -1.01, "PBEsol": -1.19, "LDA": -1.91, "HSE06": -0.94}]}, {"quantity": "the polar phase's d33 with its plane clamped, in pm/V", "methods_and_checks": ["DFT, for one domain at 0 K, from structures that the learned potential PET-MAD proposed. Each functional has its own relaxations. Signs are for an axis along the polarisation, as counted from the fluorite structure. This quantity wasn't checked against measurements in HfO2 or ZrO2."], "members": [{"member": "n = 0 (Hf16Zr16O64)", "r²SCAN+rVV10": -3.88, "r²SCAN": -3.48, "PBEsol": -3.82, "LDA": -4.16, "HSE06": -3.32}, {"member": "n = 1 (Zr15Hf14Y2GeO63)", "r²SCAN+rVV10": -3.06, "r²SCAN": -2.3, "PBEsol": -3.59, "LDA": -3.42, "HSE06": -2.0}, {"member": "n = 2 (Hf13Zr13Y4Ge2O62)", "r²SCAN": -3.02, "PBEsol": -3.93, "LDA": -7.55, "HSE06": -2.77}]}, {"quantity": "the tetragonal phase's mean static permittivity", "methods_and_checks": ["DFT, for one domain at 0 K, from structures that the learned potential PET-MAD proposed. Each functional has its own relaxations. Against measurements, the static permittivity of stress-free cells in r²SCAN+rVV10 had errors of −31 to +145% (8 values) in HfO2 and its alloys and −11 to +27% (6 values) in ZrO2 and its alloys."], "members": [{"member": "n = 0 (Hf16Zr16O64)", "r²SCAN+rVV10": 60.2, "r²SCAN": 77.3, "PBEsol": 63.4, "LDA": 46.2, "HSE06": 62.9}, {"member": "n = 1 (Zr15Hf14Y2GeO63)", "r²SCAN+rVV10": 34.7, "r²SCAN": 39.0, "PBEsol": 37.3, "LDA": 33.3, "HSE06": 35.7}, {"member": "n = 2 (Hf13Zr13Y4Ge2O62)", "note": "In r²SCAN+rVV10, r²SCAN and HSE06 the tetragonal cell has distorted with the cell's own period, and only 67 to 77% of the Hf and Zr that could have eight bonds keep them. That can halve its permittivity.", "r²SCAN+rVV10": 33.5, "r²SCAN": 34.9, "PBEsol": 37.0, "LDA": 32.3, "HSE06": 32.0}], "agreement": {"margin": 0.5, "all methods": {"on_each_member's_sign": {"agree": 3, "disagree": 0}, "on_each_pair's_order": {"agree": 2, "disagree": 0, "too_close_to_tell": 1}}, "r²SCAN against r²SCAN+rVV10": {"on_each_member's_sign": {"agree": 3, "disagree": 0}, "on_each_pair's_order": {"agree": 3, "disagree": 0}, "mean_difference": 7.6, "mean_absolute_difference_as_percent_of_the_mean_size": 17.8, "mean_absolute_difference_in_changes_between_members_as_percent_of_their_mean_size": 58.8}, "PBEsol against r²SCAN+rVV10": {"on_each_member's_sign": {"agree": 3, "disagree": 0}, "on_each_pair's_order": {"agree": 2, "disagree": 0, "too_close_to_tell": 1}, "mean_difference": 3.1, "mean_absolute_difference_as_percent_of_the_mean_size": 7.2, "mean_absolute_difference_in_changes_between_members_as_percent_of_their_mean_size": 3.4}, "LDA against r²SCAN+rVV10": {"on_each_member's_sign": {"agree": 3, "disagree": 0}, "on_each_pair's_order": {"agree": 3, "disagree": 0}, "mean_difference": -5.53, "mean_absolute_difference_as_percent_of_the_mean_size": 12.9, "mean_absolute_difference_in_changes_between_members_as_percent_of_their_mean_size": 47.9}, "HSE06 against r²SCAN+rVV10": {"on_each_member's_sign": {"agree": 3, "disagree": 0}, "on_each_pair's_order": {"agree": 3, "disagree": 0}, "mean_difference": 0.733, "mean_absolute_difference_as_percent_of_the_mean_size": 4.0, "mean_absolute_difference_in_changes_between_members_as_percent_of_their_mean_size": 15.7}}}, {"quantity": "the monoclinic phase's mean static permittivity", "methods_and_checks": ["DFT, for one domain at 0 K, from structures that the learned potential PET-MAD proposed. Each functional has its own relaxations. Against measurements, the static permittivity of stress-free cells in r²SCAN+rVV10 had errors of −31 to +145% (8 values) in HfO2 and its alloys and −11 to +27% (6 values) in ZrO2 and its alloys."], "members": [{"member": "n = 0 (Hf16Zr16O64)", "r²SCAN+rVV10": 18.5, "r²SCAN": 18.8, "PBEsol": 19.4, "LDA": 18.5, "HSE06": 18.1}, {"member": "n = 1 (Zr15Hf14Y2GeO63)", "r²SCAN+rVV10": 18.2, "r²SCAN": 18.6, "PBEsol": 19.1, "LDA": 18.1, "HSE06": 18.0}, {"member": "n = 2 (Hf13Zr13Y4Ge2O62)", "r²SCAN+rVV10": 17.8, "r²SCAN": 18.2, "PBEsol": 18.6, "LDA": 17.7, "HSE06": 17.6}], "agreement": {"margin": 0.2, "all methods": {"on_each_member's_sign": {"agree": 3, "disagree": 0}, "on_each_pair's_order": {"agree": 2, "disagree": 0, "too_close_to_tell": 1}}, "r²SCAN against r²SCAN+rVV10": {"on_each_member's_sign": {"agree": 3, "disagree": 0}, "on_each_pair's_order": {"agree": 2, "disagree": 0, "too_close_to_tell": 1}, "mean_difference": 0.367, "mean_absolute_difference_as_percent_of_the_mean_size": 2.0, "mean_absolute_difference_in_changes_between_members_as_percent_of_their_mean_size": 14.3}, "PBEsol against r²SCAN+rVV10": {"on_each_member's_sign": {"agree": 3, "disagree": 0}, "on_each_pair's_order": {"agree": 3, "disagree": 0}, "mean_difference": 0.867, "mean_absolute_difference_as_percent_of_the_mean_size": 4.8, "mean_absolute_difference_in_changes_between_members_as_percent_of_their_mean_size": 14.3}, "LDA against r²SCAN+rVV10": {"on_each_member's_sign": {"agree": 3, "disagree": 0}, "on_each_pair's_order": {"agree": 3, "disagree": 0}, "mean_difference": -0.0667, "mean_absolute_difference_as_percent_of_the_mean_size": 0.4, "mean_absolute_difference_in_changes_between_members_as_percent_of_their_mean_size": 14.3}, "HSE06 against r²SCAN+rVV10": {"on_each_member's_sign": {"agree": 3, "disagree": 0}, "on_each_pair's_order": {"agree": 2, "disagree": 0, "too_close_to_tell": 1}, "mean_difference": -0.267, "mean_absolute_difference_as_percent_of_the_mean_size": 1.5, "mean_absolute_difference_in_changes_between_members_as_percent_of_their_mean_size": 28.6}}}]}